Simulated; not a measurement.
{"material": "Ir(111) on V-ended V₂AlC(0001) (211 MAX structure)", "family": "metal films on ceramics with which they would react", "design": {"metal": "Ir(111)", "substrate": "V2AlC(0001):V"}, "interface": "Ir(111) on V-ended V₂AlC(0001) (211 MAX structure)", "metal_structure": "fcc", "model": "A clean film on a clean face, at 0 K. It is strained to a common cell with at least six of its atoms to a layer, and never to a smaller one or a multiple of that, even where the two lattices match, so it usually meets the face at many different sites. The work of adhesion is the work to part them, or twice the metal's surface energy if that is less. The contact angle follows from it by the Young–Dupré equation.", "method": "r²SCAN+rVV10 with PAW at 450 eV, in the DFT code. The learned potential PET-MAD searched for the face's reconstruction and the film's placing, and DFT relaxed the lowest that it found, with the ceramic's lower half held and the film's outer layers rigid. There is no dipole correction. Each material's crystal and surface energy, and an insulator's band edges, were calculated once beforehand, and aren't among this design's timed runs.", "check_against_measurements": {"summary": "This method failed its check. On 45 pairs that would react, changes in the work of adhesion were 1.3 J/m² from those of liquid drops, mostly read at second hand, where 0.45 was allowed and predicting none gives 0.94. Under half of the large changes had the right sign. The drops' works were divided by 0.78, for temperature. A real drop lies on the products of its reaction, while this film lies on the unreacted crystal. The angle was not scored, and the height and any barrier are unchecked.", "properties": {}}, "warnings": ["This face's ending names its highest atoms, or an ionic crystal's highest cation, which needn't make up its whole outer plane."], "work_of_adhesion_J_per_m2": 5.81, "work_to_part_J_per_m2": 6.43, "work_to_part_before_sides_relax_J_per_m2": 6.75, "work_to_part_by_PET_MAD_J_per_m2": 5.96, "given_back_as_sides_relax_J_per_m2": {"film": 0.17, "ceramic": 0.15}, "contact_angle_degrees": 0, "metal_surface_energy_J_per_m2": 2.91, "ceramic_surface_energy_mean_of_both_faces_J_per_m2": 2.72, "first_layer_above_highest_ceramic_atom_angstrom": 2.14, "first_layer_to_nearest_ceramic_atom": {"Ir–Al": {"least_angstrom": 6.64, "mean_angstrom": 6.67, "film_atoms": 13, "film_atoms_near_the_least": 13, "near_means_within_angstrom": 0.35}, "Ir–V": {"least_angstrom": 2.29, "mean_angstrom": 2.46, "film_atoms": 13, "film_atoms_near_the_least": 13, "near_means_within_angstrom": 0.35}, "Ir–C": {"least_angstrom": 3.32, "mean_angstrom": 3.45, "film_atoms": 13, "film_atoms_near_the_least": 12, "near_means_within_angstrom": 0.35}}, "in_the_top_angstrom_of_a_cell_of_the_bare_face": "1 V", "area_angstrom2": 86.2, "film_principal_strains": [0.0206, 0.0205], "angle_as_laid_between_film_shortest_in_plane_bond_and_face_shortest_repeat_degrees": 16.1, "k_mesh": [3, 3, 1], "crystals": ["V₂AlC is indexed in P63/mmc, with a = 2.880 Å, c = 13.098 Å, as DFT relaxed it. It started from the Materials Project's entry mp-1025497, which PET-MAD relaxed first."], "structure_relaxed_by_PET_MAD": {"cell_angstrom": [[-8.64, -4.988, 0.0], [0.0, -9.977, 0.0], [0.0, 0.0, 30.82]], "elements": ["Al", "Al", "Al", "Al", "Al", "Al", "Al", "Al", "Al", "Al", "Al", "Al", "V", "V", "V", "V", "V", "V", "V", "V", "V", "V", "V", "V", "C", "C", "C", "C", "C", "C", "C", "C", "C", "C", "C", "C", "V", "V", "V", "V", "V", "V", "V", "V", "V", "V", "V", "V", "Al", "Al", "Al", "Al", "Al", "Al", "Al", "Al", "Al", "Al", "Al", "Al", "V", "V", "V", "V", "V", "V", "V", "V", "V", "V", "V", "V", "C", "C", "C", "C", "C", "C", "C", "C", "C", "C", "C", "C", "V", "V", "V", "V", "V", "V", "V", "V", "V", "V", "V", "V", "Ir", "Ir", "Ir", "Ir", "Ir", "Ir", "Ir", "Ir", "Ir", "Ir", "Ir", "Ir", "Ir", "Ir", "Ir", "Ir", "Ir", "Ir", "Ir", "Ir", "Ir", "Ir", "Ir", "Ir", "Ir", "Ir", "Ir", "Ir", "Ir", "Ir", "Ir", "Ir", "Ir", "Ir", "Ir", "Ir", "Ir", "Ir", "Ir", "Ir", "Ir", "Ir", "Ir", "Ir", "Ir", "Ir", "Ir", "Ir", "Ir", "Ir", "Ir", "Ir"], "positions_angstrom": [[-7.199, -10.809, 5.5], [-5.759, -8.315, 5.5], [-7.199, -5.821, 5.5], [-2.879, -8.315, 5.5], [-4.319, -5.821, 5.5], [-5.759, -3.327, 5.5], [-1.439, -5.821, 5.5], [-2.879, -3.327, 5.5], [-4.319, -10.809, 5.5], [-8.639, -8.315, 5.5], [-1.439, -0.832, 5.5], [-8.639, -13.303, 5.5], [-5.76, -11.639, 7.651], [-4.32, -9.145, 7.651], [-5.76, -6.651, 7.651], [-1.44, -9.145, 7.651], [-2.88, -6.651, 7.651], [-4.32, -4.157, 7.651], [-0.0, -6.651, 7.651], [-1.44, -4.157, 7.651], [-2.88, -11.639, 7.651], [-7.2, -9.145, 7.651], [-0.0, -1.663, 7.651], [-7.2, -14.133, 7.651], [-7.2, -12.471, 8.779], [-5.76, -9.977, 8.779], [-7.2, -7.482, 8.779], [-2.88, -9.977, 8.779], [-4.32, -7.482, 8.779], [-5.76, -4.988, 8.779], [-1.44, -7.482, 8.779], [-2.88, -4.988, 8.779], [-4.32, -2.494, 8.779], [-0.0, -4.988, 8.779], [-1.44, -2.494, 8.779], [-0.0, -0.0, 8.779], [-7.2, -10.808, 9.905], [-5.76, -8.314, 9.905], [-7.2, -5.82, 9.905], [-2.88, -8.314, 9.905], [-4.32, -5.82, 9.905], [-5.76, -3.326, 9.905], [-1.44, -5.82, 9.905], [-2.88, -3.326, 9.905], [-4.32, -10.808, 9.905], [0.0, -3.326, 9.905], [-1.44, -0.831, 9.905], [0.0, -8.314, 9.905], [-5.761, -11.644, 12.075], [-4.322, -9.155, 12.072], [-5.761, -6.652, 12.075], [-1.442, -9.147, 12.074], [-2.89, -6.655, 12.076], [-4.322, -4.159, 12.08], [-0.008, -6.649, 12.071], [-1.443, -4.159, 12.074], [-2.876, -1.67, 12.076], [-7.202, -9.148, 12.068], [0.005, -1.661, 12.071], [-7.2, -4.152, 12.076], [-7.208, -10.812, 14.251], [-5.76, -8.329, 14.25], [-7.189, -5.801, 14.255], [-2.9, -8.331, 14.252], [-4.337, -5.824, 14.256], [-5.751, -3.32, 14.257], [-1.467, -5.824, 14.255], [-2.873, -3.345, 14.257], [-4.304, -10.836, 14.254], [0.008, -3.325, 14.251], [-1.418, -0.844, 14.252], [-0.001, -8.294, 14.252], [-7.225, -12.432, 15.37], [-5.773, -10.002, 15.337], [-7.182, -7.491, 15.337], [-2.866, -10.006, 15.387], [-4.349, -7.532, 15.37], [-5.771, -4.983, 15.392], [-1.471, -7.48, 15.381], [-2.885, -5.007, 15.392], [-4.301, -2.499, 15.393], [-0.011, -4.973, 15.335], [-1.389, -2.497, 15.364], [0.015, 0.021, 15.385], [-5.769, -11.657, 16.522], [-4.349, -9.255, 16.519], [-5.752, -6.666, 16.523], [-1.44, -9.142, 16.453], [-2.963, -6.68, 16.508], [-4.321, -4.165, 16.518], [-0.077, -6.582, 16.52], [-1.437, -4.139, 16.527], [-2.816, -1.72, 16.512], [-7.202, -9.156, 16.517], [0.101, -1.638, 16.524], [-7.184, -4.082, 16.513], [-6.834, -7.653, 18.641], [-8.734, -9.631, 18.639], [-2.054, -6.48, 18.712], [-8.042, -12.332, 18.705], [-4.086, -8.327, 18.713], [-1.46, -9.204, 18.768], [-7.447, -5.04, 18.704], [-6.08, -10.282, 18.642], [-3.519, -11.068, 18.708], [-0.892, -1.931, 18.701], [-5.46, -13.082, 18.627], [-2.835, -3.783, 18.636], [-4.725, -5.714, 18.631], [-7.907, -6.55, 20.949], [-1.231, -3.458, 20.942], [-3.21, -5.337, 20.934], [-0.524, -6.122, 20.952], [-5.246, -7.266, 20.941], [-2.555, -8.011, 20.951], [-8.525, -13.825, 20.949], [-7.221, -9.19, 20.944], [-4.589, -9.918, 20.951], [-1.936, -10.742, 20.95], [-6.543, -11.864, 20.939], [-3.922, -2.662, 20.934], [-5.885, -4.613, 20.933], [-0.353, -0.366, 23.106], [-2.347, -2.285, 23.106], [-4.34, -4.204, 23.106], [-1.682, -4.971, 23.106], [-6.334, -6.122, 23.106], [-3.676, -6.89, 23.106], [-1.018, -7.657, 23.106], [-8.328, -8.041, 23.106], [-5.67, -8.808, 23.106], [-3.011, -9.576, 23.106], [-7.664, -10.727, 23.106], [-5.005, -11.494, 23.106], [-6.999, -13.413, 23.106], [-6.777, -7.657, 25.32], [-8.771, -9.576, 25.32], [-2.125, -6.506, 25.32], [-8.107, -12.262, 25.32], [-4.119, -8.424, 25.32], [-1.46, -9.192, 25.32], [-7.442, -4.971, 25.32], [-6.113, -10.343, 25.32], [-3.454, -11.11, 25.32], [-0.796, -1.901, 25.32], [-5.448, -13.029, 25.32], [-2.79, -3.82, 25.32], [-4.784, -5.738, 25.32]]}, "structure_relaxed_by_DFT": {"cell_angstrom": [[-8.64, -4.988, 0.0], [0.0, -9.977, 0.0], [0.0, 0.0, 30.82]], "elements": ["Al", "Al", "Al", "Al", "Al", "Al", "Al", "Al", "Al", "Al", "Al", "Al", "V", "V", "V", "V", "V", "V", "V", "V", "V", "V", "V", "V", "C", "C", "C", "C", "C", "C", "C", "C", "C", "C", "C", "C", "V", "V", "V", "V", "V", "V", "V", "V", "V", "V", "V", "V", "Al", "Al", "Al", "Al", "Al", "Al", "Al", "Al", "Al", "Al", "Al", "Al", "V", "V", "V", "V", "V", "V", "V", "V", "V", "V", "V", "V", "C", "C", "C", "C", "C", "C", "C", "C", "C", "C", "C", "C", "V", "V", "V", "V", "V", "V", "V", "V", "V", "V", "V", "V", "Ir", "Ir", "Ir", "Ir", "Ir", "Ir", "Ir", "Ir", "Ir", "Ir", "Ir", "Ir", "Ir", "Ir", "Ir", "Ir", "Ir", "Ir", "Ir", "Ir", "Ir", "Ir", "Ir", "Ir", "Ir", "Ir", "Ir", "Ir", "Ir", "Ir", "Ir", "Ir", "Ir", "Ir", "Ir", "Ir", "Ir", "Ir", "Ir", "Ir", "Ir", "Ir", "Ir", "Ir", "Ir", "Ir", "Ir", "Ir", "Ir", "Ir", "Ir", "Ir"], "positions_angstrom": [[-7.199, -10.809, 5.5], [-5.759, -8.315, 5.5], [-7.199, -5.821, 5.5], [-2.879, -8.315, 5.5], [-4.319, -5.821, 5.5], [-5.759, -3.327, 5.5], [-1.439, -5.821, 5.5], [-2.879, -3.327, 5.5], [-4.319, -10.809, 5.5], [-8.639, -8.315, 5.5], [-1.439, -0.832, 5.5], [-8.639, -13.303, 5.5], [-5.76, -11.639, 7.651], [-4.32, -9.145, 7.651], [-5.76, -6.651, 7.651], [-1.44, -9.145, 7.651], [-2.88, -6.651, 7.651], [-4.32, -4.157, 7.651], [-0.0, -6.651, 7.651], [-1.44, -4.157, 7.651], [-2.88, -11.639, 7.651], [-7.2, -9.145, 7.651], [-0.0, -1.663, 7.651], [-7.2, -14.133, 7.651], [-7.2, -12.471, 8.779], [-5.76, -9.977, 8.779], [-7.2, -7.482, 8.779], [-2.88, -9.977, 8.779], [-4.32, -7.482, 8.779], [-5.76, -4.988, 8.779], [-1.44, -7.482, 8.779], [-2.88, -4.988, 8.779], [-4.32, -2.494, 8.779], [-0.0, -4.988, 8.779], [-1.44, -2.494, 8.779], [-0.0, -0.0, 8.779], [-7.2, -10.808, 9.905], [-5.76, -8.314, 9.905], [-7.2, -5.82, 9.905], [-2.88, -8.314, 9.905], [-4.32, -5.82, 9.905], [-5.76, -3.326, 9.905], [-1.44, -5.82, 9.905], [-2.88, -3.326, 9.905], [-4.32, -10.808, 9.905], [0.0, -3.326, 9.905], [-1.44, -0.831, 9.905], [0.0, -8.314, 9.905], [-5.756, -11.641, 12.05], [-4.317, -9.154, 12.047], [-5.761, -6.649, 12.049], [-1.44, -9.144, 12.052], [-2.889, -6.656, 12.053], [-4.32, -4.158, 12.058], [-0.008, -6.648, 12.047], [-1.442, -4.158, 12.048], [-2.871, -1.667, 12.054], [-7.2, -9.146, 12.04], [0.006, -1.655, 12.047], [-7.199, -4.147, 12.054], [-7.207, -10.804, 14.193], [-5.762, -8.325, 14.194], [-7.191, -5.796, 14.209], [-2.9, -8.331, 14.209], [-4.34, -5.822, 14.212], [-5.752, -3.311, 14.213], [-1.467, -5.818, 14.208], [-2.871, -3.341, 14.211], [-4.303, -10.83, 14.21], [0.008, -3.32, 14.191], [-1.415, -0.835, 14.21], [-0.004, -8.286, 14.208], [-7.22, -12.419, 15.325], [-5.777, -9.994, 15.289], [-7.185, -7.492, 15.289], [-2.867, -10.001, 15.344], [-4.358, -7.53, 15.324], [-5.774, -4.98, 15.347], [-1.469, -7.468, 15.332], [-2.884, -5.004, 15.347], [-4.298, -2.492, 15.349], [-0.006, -4.967, 15.286], [-1.385, -2.5, 15.317], [0.017, 0.024, 15.338], [-5.758, -11.643, 16.48], [-4.354, -9.246, 16.458], [-5.767, -6.662, 16.48], [-1.435, -9.13, 16.406], [-2.968, -6.67, 16.453], [-4.323, -4.164, 16.468], [-0.067, -6.572, 16.46], [-1.433, -4.143, 16.48], [-2.816, -1.722, 16.457], [-7.205, -9.154, 16.453], [0.099, -1.643, 16.461], [-7.176, -4.076, 16.457], [-6.835, -7.66, 18.592], [-8.729, -9.626, 18.591], [-2.054, -6.474, 18.642], [-8.043, -12.339, 18.634], [-4.088, -8.327, 18.642], [-1.464, -9.21, 18.698], [-7.438, -5.047, 18.633], [-6.092, -10.282, 18.596], [-3.533, -11.079, 18.64], [-0.89, -1.934, 18.634], [-5.463, -13.09, 18.57], [-2.839, -3.782, 18.579], [-4.72, -5.711, 18.575], [-7.906, -6.545, 20.852], [-1.223, -3.452, 20.854], [-3.211, -5.346, 20.849], [-0.53, -6.122, 20.854], [-5.246, -7.277, 20.853], [-2.554, -8.015, 20.859], [-8.532, -13.824, 20.858], [-7.222, -9.191, 20.86], [-4.586, -9.92, 20.851], [-1.934, -10.741, 20.861], [-6.554, -11.86, 20.85], [-3.913, -2.66, 20.851], [-5.893, -4.607, 20.851], [-0.352, -0.368, 23.005], [-2.346, -2.286, 23.005], [-4.34, -4.205, 23.005], [-1.682, -4.972, 23.005], [-6.334, -6.123, 23.005], [-3.675, -6.891, 23.005], [-1.017, -7.658, 23.005], [-8.328, -8.042, 23.005], [-5.669, -8.809, 23.005], [-3.011, -9.577, 23.005], [-7.663, -10.728, 23.005], [-5.005, -11.495, 23.005], [-6.998, -13.414, 23.005], [-6.777, -7.658, 25.218], [-8.771, -9.577, 25.218], [-2.125, -6.507, 25.218], [-8.106, -12.263, 25.218], [-4.118, -8.426, 25.218], [-1.46, -9.193, 25.218], [-7.442, -4.972, 25.218], [-6.112, -10.344, 25.218], [-3.454, -11.112, 25.218], [-0.795, -1.902, 25.218], [-5.448, -13.03, 25.218], [-2.789, -3.821, 25.218], [-4.783, -5.74, 25.218]]}, "work_of_adhesion_is_capped": "The calculated work to part is larger than the metal's own work of cohesion, so the work of adhesion is the latter. The work to part is the interface's, and a margin of under about 0.1 J/m² doesn't settle which would break first.", "notes_on_the_results": {"warnings": ["The ceramic itself would cleave for less than the work of adhesion, at 5.44 J/m².", "By PET-MAD's energies of known phases, these two would react, by 0.40 eV an atom. This is their contact before any new phase has grown."]}, "run_times": ["search of a film's placings with PET-MAD (148 atoms): 55 s on 16 vCPUs (Intel Xeon).", "r²SCAN+rVV10 relaxation of a slab, 5 runs (52 to 148 atoms): 23 to 295 s each on 16 vCPUs (AMD EPYC, Intel Xeon)."]}